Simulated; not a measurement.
{"formula": "PtSe2", "space_group": "P-3m1", "property": "relaxed structure and ground state", "method": {"name": "revPBE", "program": "dft", "in_general": "The crystal is relaxed with density functional theory in a plane-wave PAW code, using revPBE, a GGA functional, with spin. DFT starts from a learned potential's guess (PET-MAD or PET-OMat) where that lies near the starting structure, and from the starting structure too where the guess goes far. A few collinear magnetic orders are tried wherever a moment survives, and the relaxation keeps the starting symmetry unless such an order lowers it. All this is at 0 K, for perfectly ordered crystals, without zero-point energy, spin–orbit coupling, a Hubbard U or long-range dispersion forces."}, "caution": "Some of these results are doubtful; see the notes after them.", "values": {"volume_Å3_per_atom": 35.84, "density_g_per_cm3": 5.45, "formation_energy_eV_per_atom": -0.376, "band_gap_eV": 1.33, "least_direct_gap_eV": 1.46, "magnetic_order": "none"}, "structure": {"cell": {"a": 3.771, "c": 8.731}, "sites": [["Pt", "1a", 0, 0, 0], ["Se", "2d", "1/3", "2/3", 0.1499]], "relaxed_in": "revPBE", "starting_structure": "a measured one from the Crystallography Open Database", "before_relaxation": {"space_group": "P-3m1", "cell": {"a": 3.731, "c": 5.072}, "sites": [["Pt", "1a", 0, 0, 0], ["Se", "2d", "1/3", "2/3", 0.25]]}}, "measured": ["The calculation began from the structure of COD 1539198 (Zeitschrift für Physikalische Chemie, Abteilung B: Chemie der Elementarprozesse, Aufbau der Materie 2, 349, 1929)."], "notes_on_the_results": {"notes": ["Relaxed PtSe₂: space group P-3m1, 3 atoms in the primitive cell, 35.84 Å³ per atom, 5.45 g/cm³", "Neighbours: Pt has 6 Se at 2.54 Å [PtSe₆ octahedron, angles 84 to 96°]. Se has 3 Pt at 2.54 Å. The shortest Pt–Pt distance is 3.77 Å.", "The strongest bonds, judged by their lengths, form layers, and the shortest contact between those is Se–Se at 6.49 Å.", "DFT ends in this structure from a learned potential's guess, which lay near the starting structure.", "Formation energy: −0.376 eV per atom, from fcc Pt (space group Fm-3m) and trigonal Se (space group P3_121).", "Magnetism: no moments survive from a start with parallel spins.", "Band gap (revPBE): 1.33 eV, indirect, from a point near k = (0.14, 0.16, 0.02) to a point near k = (0, 0.24, 0.33). The least direct gap is 1.46 eV, at a point near k = (0.01, 0.22, 0.23). Here k is in the reciprocal axes of the conventional cell."], "on_the_method": {"caveats": ["Its layers, chains or molecules are all but unbound in this functional, so its volume probably depends on where the relaxation stopped."]}}, "run_times": {"this_calculation": ["revPBE single point (3 atoms, 144 k-points, spin-polarised): 3 s on 4 vCPUs (AMD EPYC).", "revPBE relaxation, 3 runs (3 atoms): from 4 s (243 k-points, 3 steps) to 33 s (288 k-points, 27 steps) on 4 vCPUs (AMD EPYC), summing to 41 s.", "revPBE single point with band energies, 4 runs (3 atoms, 108 k-points): from 2 s (bands at 21 k-points) to 3 s (bands at 78 k-points) on 4 vCPUs (AMD EPYC), summing to 11 s.", "Together these used 3.7 vCPU-minutes."]}}